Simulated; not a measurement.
{"formula": "Li2PbO3", "space_group": "C2/c", "property": "band gap under pressure", "method": {"name": "r²SCAN, from cells of slightly less and more volume with the shape and atoms relaxed, at 0 K", "program": "dft", "known_error": "In our tests of r²SCAN on nine mostly stiff crystals without moments, the gap's dE/d ln V was on average 1.0 eV from the measured one and its dE/dP 7 meV per GPa, though a soft crystal's error per GPa can be many times that."}, "notes": ["The slopes leave out spin–orbit coupling, which can change them.", "The remaining notes are on the crystal's structure and ground state.", "The gap in r²SCAN is typically 20 to 30% too narrow, by our tests."], "caution": "The crystal's structure or ground state is in some doubt; see the notes after the results.", "values": {"gap_slope_with_pressure_meV_per_GPa": 33.1, "gap_slope_with_log_volume_eV": -2.87, "least_direct_gap_slope_with_log_volume_eV": -3.42, "hydrostatic_bulk_modulus_GPa": 86.7}, "structure": {"cell": {"a": 5.398, "b": 9.28, "c": 5.464, "beta": 110.57}, "sites": [["Li", "4e", 0, 0.2425, 0.25], ["Li", "4e", 0, 0.9194, 0.25], ["Pb", "4e", 0, 0.5895, 0.25], ["O", "4c", 0.25, 0.25, 0], ["O", "8f", 0.2427, 0.4205, 0.5098]], "relaxed_in": "r²SCAN", "starting_structure": "a calculated one from the Materials Project"}, "ground_state": {"method": "r²SCAN", "program": "dft", "energy_above_hull_meV_per_atom": 0, "band_gap_eV": 1.59, "band_gap_with_spin_orbit_eV": 1.58, "magnetic_order": "none"}, "notes_on_the_results": {"notes": ["With 2% less and more volume (steps of 0.02 in ln V), and the shape and atoms relaxed, the pressure changes by +1.83 and −1.64 GPa, which is a bulk modulus of 86.7 GPa. Each 1% of volume changes a by 0.57%, b by 0.19% and c by 0.41%, and the angles too.", "The r²SCAN gap changes by +58 meV when squeezed and by −57 meV when stretched, so dE/d ln V is −2.87 eV and dE/dP is 33.1 meV per GPa.", "The least direct gap changes by +69 meV when squeezed and by −68 meV when stretched, so its dE/d ln V is −3.42 eV and its dE/dP is 39.5 meV per GPa.", "The remaining notes are on the crystal's structure and ground state.", "Learned potentials relaxed some other structures of this formula and put them higher, and DFT didn't calculate them, so one may still be lower."]}, "run_times": {"this_property": ["r²SCAN relaxation in a fixed cell, 7 runs (12 atoms, 288 k-points): from 6 s (1 step) to 28 s (5 steps) on 16 vCPUs, summing to 2.1 min.", "r²SCAN single point with band energies, 3 runs (12 atoms): from 11 s (84 k-points, bands at 72 k-points) to 12 s (80 k-points, bands at 68 k-points) on 4 vCPUs (AMD EPYC), summing to 34 s.", "Together these used 36 vCPU-minutes."]}}